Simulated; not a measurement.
{"formula": "La7Ta3W4O30", "space_group": "P-1", "property": "band gap under pressure", "method": {"name": "r²SCAN, from cells of slightly less and more volume with the shape and atoms relaxed, at 0 K", "program": "dft", "known_error": "In our tests of r²SCAN on nine mostly stiff crystals without moments, the gap's dE/d ln V was on average 1.0 eV from the measured one and its dE/dP 7 meV per GPa, though a soft crystal's error per GPa can be many times that."}, "notes": ["The slopes leave out spin–orbit coupling, which can change them.", "The remaining notes are on the crystal's structure and ground state.", "In a wide-gap oxide of Ti, V, Nb, Ta, Mo or W, the gap in r²SCAN is typically 0 to 15% below the measured edge of absorption, by our tests."], "caution": "Some of these results are doubtful; see the notes after them.", "structure": {"cell": {"a": 6.871, "b": 10.127, "c": 10.136, "alpha": 114.91, "beta": 103.21, "gamma": 102.78}, "sites": [["La", "1a", 0, 0, 0], ["La", "2i", 0.1239, 0.5688, 0.7671], ["La", "2i", 0.3593, 0.2355, 0.8089], ["La", "2i", 0.4526, 0.8157, 0.5708], ["Ta", "1d", 0.5, 0, 0], ["Ta", "2i", 0.1491, 0.7867, 0.1714], ["W", "2i", 0.0213, 0.1692, 0.3798], ["W", "2i", 0.3599, 0.3824, 0.2127], ["O", "2i", 0.0107, 0.9487, 0.2254], ["O", "2i", 0.0288, 0.6539, 0.5234], ["O", "2i", 0.0541, 0.3345, 0.79], ["O", "2i", 0.0734, 0.283, 0.0591], ["O", "2i", 0.2078, 0.9527, 0.6093], ["O", "2i", 0.2165, 0.8623, 0.8266], ["O", "2i", 0.2125, 0.2258, 0.2818], ["O", "2i", 0.2476, 0.2021, 0.5365], ["O", "2i", 0.2626, 0.655, 0.0419], ["O", "2i", 0.2896, 0.537, 0.3388], ["O", "2i", 0.3626, 0.9668, 0.1418], ["O", "2i", 0.3886, 0.8641, 0.3499], ["O", "2i", 0.3936, 0.1767, 0.0374], ["O", "2i", 0.4027, 0.6152, 0.6593], ["O", "2i", 0.4937, 0.5176, 0.864]], "relaxed_in": "r²SCAN", "starting_structure": "a calculated one from the Materials Project"}, "values": {"gap_slope_with_pressure_meV_per_GPa": 9.9, "gap_slope_with_log_volume_eV": -1.22, "least_direct_gap_slope_with_log_volume_eV": null, "hydrostatic_bulk_modulus_GPa": 123}, "ground_state": {"method": "r²SCAN", "program": "dft", "energy_above_hull_meV_per_atom": 0, "band_gap_eV": 3.85, "band_gap_with_spin_orbit_eV": 3.78, "magnetic_order": "none"}, "notes_on_the_results": {"notes": ["With 2% less and more volume (steps of 0.02 in ln V), and the shape and atoms relaxed, the pressure changes by +2.57 and −2.37 GPa, which is a bulk modulus of 123 GPa. Each 1% of volume changes a by 0.19%, b by 0.38% and c by 0.37%, and the angles too.", "The r²SCAN gap changes by +24 meV when squeezed and by −24 meV when stretched, so dE/d ln V is −1.22 eV and dE/dP is 9.9 meV per GPa.", "The least direct gap changes by +30 meV when squeezed and by −38 meV when stretched. Those make no single slope. The squeezed side alone gives a dE/d ln V of −1.51 eV and the stretched side −1.91, and neither counts as a result."]}, "run_times": {"this_property": ["r²SCAN relaxation in a fixed cell, 9 runs (44 atoms, 96 k-points): from 98 s (3 steps) to 5.2 min (7 steps) on 16 vCPUs (Intel Xeon), summing to 31 min.", "r²SCAN single point with band energies, 3 runs (44 atoms, 36 k-points, bands at 79 k-points): 54 to 65 s each on 16 vCPUs (Intel Xeon), summing to 2.9 min.", "Together these used 9.0 vCPU-hours."]}}